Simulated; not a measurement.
{"formula": "Cr3Ge", "space_group": "Pm-3n", "property": "magnetic ordering temperature, exchange couplings and magnons", "method": {"name": "r²SCAN linear response, with a classical Monte Carlo", "program": "The DFT code and UppASD 6.0.2"}, "notes": ["The spins are turned slightly, with all the electrons free to relax, and the energy is mapped on E = −Σ J e·e over pairs of unit vectors, so a positive J favours parallel spins.", "The response is on a k-mesh of 864 points, with 92 empty bands and a smearing of 0.1 eV.", "The model leaves out anisotropy, which can hold a collinear order against a small gain.", "The Curie–Weiss temperature is much rougher than an ordering temperature, and can have the wrong sign where couplings compete.", "A coupling's neighbours are the number of such pairs that an atom of its first site has, on average.", "The remaining notes are on the crystal's structure and ground state.", "r²SCAN puts the magnetic metals Cr, Fe and Co too low in energy beside many of their compounds, so one that has been made can seem unstable, most of all where that element is among its competing phases.", "r²SCAN can give a metal moments that are too large, or that the real one lacks, and can choose the wrong order."], "caution": "Some of these results are doubtful; see the notes after them.", "values": {"neel_temperature_K": null, "mean_field_temperature_K": null, "curie_weiss_temperature_K": -2920, "model_keeps_the_order": false, "magnon_bandwidth_meV": null, "mean_spins_with_what_they_induce_μB": {"Cr": 2.07}, "chief_couplings": [{"pair": "Cr–Cr", "distance_Å": 2.34, "neighbours": 2, "spins": "opposed", "J_meV": -164.4}, {"pair": "Cr–Cr", "distance_Å": 2.86, "neighbours": 2, "spins": "parallel", "J_meV": -72.0}, {"pair": "Cr–Cr", "distance_Å": 2.86, "neighbours": 6, "spins": "67% opposed", "J_meV": -42.2}, {"pair": "Cr–Cr", "distance_Å": 4.37, "neighbours": 16, "spins": "half opposed", "J_meV": {"from": -10.7, "to": -2.1}}, {"pair": "Cr–Cr", "distance_Å": 4.68, "neighbours": 2, "spins": "parallel", "J_meV": 20.4}, {"pair": "Cr–Cr", "distance_Å": 4.68, "neighbours": 4, "spins": "parallel", "J_meV": -3.2}, {"pair": "Cr–Cr", "distance_Å": 5.23, "neighbours": 2, "spins": "opposed", "J_meV": -11.4}, {"pair": "Cr–Cr", "distance_Å": 5.23, "neighbours": 6, "spins": "opposed", "J_meV": 2.5}, {"pair": "Cr–Cr", "distance_Å": 5.48, "neighbours": 6, "spins": "67% opposed", "J_meV": -4.4}, {"pair": "Cr–Cr", "distance_Å": 5.48, "neighbours": 2, "spins": "parallel", "J_meV": -1.6}]}, "structure": {"cell": {"a": 4.676}, "sites": [["Cr", "6c", 0.25, 0, 0.5], ["Ge", "2a", 0, 0, 0]], "relaxed_in": "r²SCAN", "starting_structure": "a calculated one from the Materials Project"}, "ground_state": {"method": "r²SCAN", "program": "dft", "energy_above_hull_meV_per_atom": 37, "magnetic_order": "antiferromagnetic"}, "notes_on_the_results": {"notes": ["With all its spins parallel, the crystal lies 74 meV per spin above this order in r²SCAN, which is far less than in the model. So its spins don't follow the model, and none of these values can be relied on.", "In this calculation it is a metal.", "All of one atom's couplings add up to: Cr +309 meV. In such a sum each counts as positive where it favours this order. The model fades them out between 7 and 14 Å, and each sum is of the faded ones, though the chief couplings are given whole. Pairs that the crystal's symmetry relates have different couplings in this order, which no Heisenberg model would give. The order also strains the cell, so the pairs' lengths differ from those listed by up to 0.04 Å. The couplings are therefore averaged for all but the magnons, and then add up to: Cr +371 meV. In the model, parallel spins lie 562 meV per spin above this order, with the structure held.", "Cooled in UppASD, the model ends in a spiral or canted state, 8.8 meV per spin below this order. That gain is 4.5% of the cooled state's energy. In that state the Cr–Cr pairs at 2.86 Å that are opposed in this order have a mean cosine of 0.00, and the Cr–Cr pairs at 2.86 Å that are parallel in this order have a mean cosine of 0.00.", "In a classical Monte Carlo (UppASD) the cooled state orders at 486 K, against 1500 K in mean field. Since that state isn't the collinear order that was calculated, neither of its temperatures is given as a value. Couplings from small turns may not hold so far from the calculated order, so they suggest only that turning some spins would lower it.", "The remaining notes are on the crystal's structure and ground state.", "In its magnetic order, a distortion strains the crystal by up to 0.8% and shifts atoms by up to 0.01 Å, which is averaged out in the structure that is given."]}, "run_times": {"this_property": ["r²SCAN single point (8 atoms, 128 k-points, spin-polarised, light settings): 10 s on 4 vCPUs (AMD EPYC).", "r²SCAN single point with exchange couplings (8 atoms, 864 k-points, spin-polarised): 17 min on 16 vCPUs (AMD EPYC).", "UppASD, classical Heisenberg Monte Carlo temperature scan with the model's ground state (6 spins and 2,022 couplings per cell, supercells of some thousands of spins): 49 s on 16 vCPUs (Intel Xeon).", "Together these used 4.7 vCPU-hours."]}}